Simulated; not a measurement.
{"film": "amorphous In–Ga–Zn oxide (In:Ga:Zn = 3:2:1)", "defect": "one added H", "method": "Plane-wave PAW DFT in VASP 6.6.1, with the potentials In_d, Ga_d_GW, Zn, O and H, at 450 eV, in a periodic amorphous cell of about 72 metal atoms, made self-consistent at the one k-point (¼, ¼, ¼). Each run begins with a rough one in PBEsol, which in a charged cell gives a BRMIX warning, as it starts from neutral atoms. Every run is a single point at a structure that r²SCAN relaxed in our DFT code, in a cell that a learned potential had quenched. A defect's structure is a minimum from a search about one site. It needn't be the lowest there, nor its charge the stable one. The cell has one defect for about 100 O, and a uniform background cancels any charge. Its O are matched to the perfect film's by the least movement, which also names any vacant site, and a distance from the defect is from the nearest of that site and its H. r²SCAN and LAK are meta-GGAs, and HSE06 is a screened hybrid. A shift is a core electron's binding energy, as XPS sees it, less its element's mean in the perfect cell. An initial-state shift has no hole, and is that of the depth of r²SCAN's 1s level, for the metals too. A shift with the hole comes from the cost in total energy of taking an electron from one atom's O 1s, In 3d, Ga 2p or Zn 2p shell and out of the cell, while the valence electrons relax, without spin, and the atoms and the other core electrons are held. That cost less the 1s level's depth is set against its mean over eight O, or two atoms of that metal, drawn at random from the perfect cell, and the difference is added to the initial-state shift. A defect's cell is aligned with the perfect one on the levels of the half of the atoms that lie furthest from the defect. The atoms described are any hydroxyl's O, the nearest metal to any H on metal and, where electrons are trapped, the nearby metal or pair of metals whose spheres gain most s electrons in r²SCAN. Beside an H, those must also match the metals that hold the electrons in our DFT code. If that leaves no O or no metal, the most changed one is added, which is that within 4 Å whose 1s level the defect moves most, up or down. In, Ga and Zn count as bonded to O within 2.65, 2.35 and 2.5 Å, and to H within 2.45, 2.2 and 2.25, and H to O within 1.3.", "film's_making": "The film is modelled by 8 cubic, periodic and stoichiometric cells of 174 atoms, with no surface and no hydrogen of their own. A learned potential cooled each from a melt, at 10 K/ps from 1,900 to 700 K, at no pressure. r²SCAN relaxed the cells to zero pressure, though a cube keeps a shear stress of about 1 GPa, and aged them: it put a vacancy (neutral, and +2) or a proton at each O, or a hydride beside each metal atom, relaxed, undid that and relaxed again, and kept any form that was over 0.04 eV lower with no O–O or metal–metal bond. A wider search can still find lower ones. A sputtered or ALD film isn't made so, and its structure may differ.", "known_errors": "An initial-state shift can have the wrong sign beside a defect: in our first 450 or so defects, r²SCAN's hole added 0.4 to 1.0 eV at a hydroxyl, and took 0.3 to 1.0 eV from a metal with trapped electrons, 0.2 ± 0.1 from a hydride's metal and 0.1 ± 0.2 from an O beside a vacancy. Beside a charged defect that was alone, with no free carriers, the shifts would be roughly 0.2 eV higher for each positive charge and lower for each negative one, which can be 100% of them, and that isn't added. The few drawn atoms leave the zero of the shifts with a hole unsure by about 0.04 eV, or 8% of a shift of 0.5 eV. In five defects' cells, a cutoff of 600 eV or four k-points moved r²SCAN's shifts by at most 0.01 eV, or 2% of their mean size. Between gases, such shifts were within about 5% of those of PySCF with all electrons, though each metal had only two or three gases. No larger cell was tried, and no second code has repeated a film.", "lab_check": "Against hydroxyls' measured O 1s shifts in eight crystalline hydroxides and oxyhydroxides, r²SCAN's were 14% (0.16 eV) off on average, mostly too small, which passes our bar of 25%. LAK's and HSE06's were 12% off. In amorphous InGaZnO₄, ZnGa₂O₄ and ZnAl₂O₄, seven separations of O 1s from a metal's line, less the same in that metal's own oxide, were 92% (0.23 eV) off in r²SCAN, which misses that bar, though the sources themselves scatter by 0.1 to 0.3 eV. The shifts of metal–metal bonds in GaSe and InSe had the right sign and were 33% too small, but are too few for a test. No shift at a vacancy or a hydride was checked.", "series": "XPS shifts: added H atoms in amorphous In–Ga–Zn oxide (In:Ga:Zn = 3:2:1)", "cell": {"name": "cell 4, site 122", "atoms_with_no_defect": "In36 Ga24 Zn12 O102", "side_Å": 13.03, "film's_density_g/cm³": 6.15}, "charge": "−1", "hydrogen_is": "a hydroxyl", "atoms_within_4_Å_of_the_defect_or_described_below,_by_their_numbers_in_this_cell,_xyz_in_Å": "H 174: 0.00 0.00 0.00; O 136: -0.01 0.73 -0.69; O 140: -0.07 -1.17 0.99; Ga 46: 0.79 0.02 2.14; In 0: 0.24 -0.84 -2.12; O 122: -0.90 0.99 2.13; In 35: -1.22 2.21 0.41; O 132: 2.01 1.26 1.53; O 168: 2.13 -1.33 -1.32; In 12: -2.28 -0.63 1.60; Ga 41: -0.04 -2.86 0.33; O 172: -2.93 0.92 0.06; In 14: 1.85 2.56 -0.11; O 106: -0.44 -2.76 -1.46; O 157: -2.94 -1.83 -0.01; O 169: -1.59 -0.49 -3.05; In 29: -3.18 -0.34 -1.63; O 89: 2.80 -1.18 1.97; O 148: 0.26 3.71 0.93; O 144: -1.36 3.36 -1.29; In 33: 3.28 -2.22 0.17; Ga 45: 0.89 2.93 -2.61", "about_this_form": ["A wider search in r²SCAN has since found a lower form at this site and charge.", "In r²SCAN this form's highest filled level lies over the conduction edge or within 0.3 eV of it, so in a larger cell the band may take its electrons.", "Its H is bonded as at charge +1, and metals nearby trap the two further electrons. Except in Ga-rich films with no In, such forms nearly always lie over their site's form at +1 in HSE06, even with the Fermi level at the conduction edge."], "atoms": [{"line": "O 1s of atom 136", "is": "a hydroxyl's O", "neighbours_(and_how_many_O_each_metal_has)": "In at 2.14 Å (5 O), In at 2.20 Å (6 O); H at 1.001 Å", "from_the_defect_Å": 1.0, "in_the_perfect_film": "Ga at 1.90 Å (4 O), In at 2.26 Å (5 O), In at 2.28 Å (6 O), In at 2.32 Å (6 O)", "moved_from_there_Å": 1.14, "initial-state_shift_in_r²SCAN_eV": 0.06, "of_which_the_change_from_the_perfect_film_eV": -0.3, "shift_with_the_hole_eV": {"r²SCAN": 0.42, "LAK": 0.51, "HSE06": 0.37}}, {"line": "Ga 2p of atom 45", "is": "a metal with a share of the trapped electrons", "neighbours": "O at 1.92, 1.95 and 2.04 Å; nearest metal In at 2.70 Å", "from_the_defect_Å": 4.02, "in_the_perfect_film": "O at 1.87, 1.90, 1.91 and 1.93 Å; nearest metal Ga at 2.93 Å", "moved_from_there_Å": 0.29, "s_electrons_gained_in_r²SCAN": 0.17, "initial-state_shift_in_r²SCAN_eV": 0.03, "of_which_the_change_from_the_perfect_film_eV": -0.3, "shift_with_the_hole_eV": {"r²SCAN": -0.76, "LAK": -0.8, "HSE06": -0.85}}, {"line": "In 3d of atom 14", "is": "a metal with a share of the trapped electrons", "neighbours": "O at 2.09, 2.10, 2.22 and 2.22 Å; nearest metal Ga at 2.70 Å", "from_the_defect_Å": 3.15, "in_the_perfect_film": "O at 2.03, 2.05, 2.12, 2.13 and 2.26 Å; nearest metal In at 3.14 Å", "moved_from_there_Å": 0.34, "s_electrons_gained_in_r²SCAN": 0.07, "initial-state_shift_in_r²SCAN_eV": -0.15, "of_which_the_change_from_the_perfect_film_eV": -0.04, "shift_with_the_hole_eV": {"r²SCAN": -0.68, "LAK": -0.76, "HSE06": -0.79}}], "other_atoms_within_4_Å": {"columns": "the atom (and its neighbours), its distance from the defect in Å, its initial-state shift in r²SCAN, and the change in that from the perfect film, in eV", "rows": ["O 140 (InGa2, was In2Ga2) 1.53 0.00 -0.34", "Ga 46 (4 O, was 5 O) 2.29 -0.04 -0.01", "In 0 (5 O, was 6 O) 2.30 -0.12 -0.12", "O 122 (In3Ga) 2.51 -0.12 -0.07", "In 35 (6 O) 2.56 -0.41 -0.36", "O 132 (In2Ga) 2.82 -0.34 -0.03", "O 168 (In3) 2.84 -0.37 0.08", "In 12 (6 O) 2.86 -0.23 -0.02", "Ga 41 (4 O) 2.88 0.01 -0.02", "O 172 (In3Ga) 3.08 -0.21 -0.14", "O 106 (InGaZn) 3.15 -0.09 0.19", "O 157 (In2Ga) 3.46 -0.13 -0.03", "O 169 (In2Zn) 3.47 -0.27 -0.01", "In 29 (5 O) 3.59 -0.04 0.13", "O 89 (In2Ga, was In2Ga2) 3.62 0.12 0.00", "O 148 (In4) 3.83 -0.29 -0.23", "O 144 (In3) 3.84 -0.48 -0.19", "In 33 (6 O) 3.96 0.12 0.12"]}, "initial-state_shifts_in_r²SCAN_of_the_cell's_101_O_other_than_a_hydroxyl's": {"mean_change_from_the_perfect_film_of_the_11_within_4_Å_eV": -0.07, "greatest_eV": {"here": 0.91, "at_the_same_sites_in_the_perfect_film": 0.91}, "number_over_+0.8_eV": {"here": 1, "at_the_same_sites_in_the_perfect_film": 1}}, "rough_addition_to_the_shifts_beside_the_defect_if_it_were_alone,_with_no_background_or_free_carriers,_as_a_point_charge_in_the_film's_calculated_static_permittivity_eV": -0.19, "mean_seconds_for_one_hole_on_16_vCPUs,_with_the_last_two_starting_from_r²SCAN's_orbitals": {"the start in PBEsol": 217, "r²SCAN": 350, "LAK": 510, "HSE06": 2945}, "run_times": ["r²SCAN ground state, with core levels and field gradients, in VASP, 2 runs (174 to 175 atoms): 479 to 548 s each on 16 vCPUs (AMD EPYC).", "single points with a core hole in r²SCAN, then LAK, then HSE06, in VASP, 3 runs (175 atoms): 3,741 to 4,339 s each on 16 vCPUs (AMD EPYC).", "LAK ground state, with core levels and field gradients, in VASP (175 atoms): 621 s on 16 vCPUs (AMD EPYC).", "HSE06 ground state, with core levels and field gradients, in VASP (175 atoms): 2,311 s on 16 vCPUs (Intel Xeon)."]}